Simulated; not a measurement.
{"formula": "BaV2F8", "space_group": "C2/m", "property": "magnetocrystalline anisotropy and orbital moments", "method": {"name": "r²SCAN with spin–orbit coupling, in the projected form, by second variation", "program": "dft", "known_error": "Our tests hardly cover such a crystal, and so don't give its error. r²SCAN has no unique form for spins that can tilt. On 60 random magnets with small cells, in the DFT code but with older PAW data and coarser k-meshes, the spin–orbit part in its multicollinear form, which we trust less, differed from the projected form's by a median of 21%, and had the other sign for 6. In the projected form, second variation came within 10% of self-consistent runs for 56 of the 58 of those that had both."}, "notes": ["Spin–orbit coupling is added to the collinear state by second variation. In r²SCAN the spin moments within atomic spheres are V ±1.49 μB. This calculation leaves out the U, so its moments and gap differ from the ground state's. Without spin–orbit coupling, and on a rough k-mesh, the gap is about 1.1 eV.", "The remaining notes are on the crystal's structure and ground state.", "In our tests on five chlorides and bromides, the gap in r²SCAN with a U was up to 1.5 eV too narrow. We have tested no fluoride, whose gap may be several eV too narrow.", "r²SCAN+U can choose the wrong magnetic order, or give one to a crystal that really has none.", "With a U, an order of the d orbitals can distort a crystal far more than it really does."], "caution": "Some of these results are doubtful; see the notes after them.", "values": {"anisotropy_constant_MJ_per_m3": 0.071, "anisotropy_energy_meV_per_magnetic_atom": 0.033, "easy_axis": "b", "hard_axis": "[−0.36 0 1]", "direction_is_clear_of_the_known_error": false, "orbital_moments_μB": {"spins along b": {"V": -0.042}, "spins along [0.47 0 1]": {"V": -0.035}}}, "structure": {"cell": {"a": 9.157, "b": 8.989, "c": 3.964, "beta": 114.57}, "sites": [["Ba", "2a", 0, 0, 0], ["V", "4h", 0, 0.3275, 0.5], ["F", "4g", 0, 0.3195, 0], ["F", "4i", 0.3494, 0, 0.3429], ["F", "8j", 0.1496, 0.1698, 0.6453]], "relaxed_in": "r²SCAN+U (U = 1 eV on V)", "starting_structure": "a calculated one from the Alexandria database"}, "ground_state": {"method": "r²SCAN+U", "program": "dft", "energy_above_hull_meV_per_atom": 64, "magnetic_order": "antiferromagnetic"}, "notes_on_the_results": {"notes": ["In the calculated order, spins are parallel out to 3.10 Å, and opposed in all of the V–V pairs at 3.96 Å and in none at 4.79 Å. The real crystal's pattern can be another.", "These values may be far off, even in sign, since it is an insulator whose V has 2 of one spin's d orbitals, and none of the other's, over 80% full.", "The easiest direction comes out as b. Spins along [0.47 0 1] cost 0.0327 meV per magnetic atom more, and along [−0.36 0 1], the hardest, 0.1605. The barrier between the first two is K = 0.071 MJ/m³. K is less than semilocal functionals usually miss by in an insulator, so which direction is easier isn't settled.", "In meV per magnetic atom, the energy along [0.47 0 1] less that along b is made of +0.0174 from spin–orbit coupling in second variation and +0.0154 from the dipolar fields between the atoms (without a sample's shape). Half the change in each element's spin–orbit energy is Ba −0.0015, V +0.0160, F +0.0029. That splits what two elements cause together equally between them, and would add up to the first part if second order were exact.", "Orbital moments are means over a site's atoms, projected on orthogonalised (Löwdin) atomic orbitals, in second variation, and positive where parallel to the atom's spin.", "The dipolar part is summed over the spin density of the run without spin–orbit coupling. It leaves out each atom's field on itself, taking an atom to be all the points that lie nearest to it. With touching spheres as the atoms, it would be +0.0120 meV per magnetic atom, in place of +0.0154.", "In its projected form, r²SCAN sees the spin density only along the direction that is being tested, so a tilt of the spins away from that direction has no exchange field.", "The finest k-mesh has 360 points, with a smearing of 0.05 eV. The directions are compared by their free energies at that smearing. The PAW data and the cutoff, of 627 eV, are the defaults of the DFT code.", "The anisotropy is for 0 K, and includes the dipolar energy. We haven't tested the orbital moments against measurements. The anisotropy belongs to the distorted crystal, and can be quite different in space group Immm, with which the relaxation began.", "The remaining notes are on the crystal's structure and ground state.", "The crystal's relaxation began in space group Immm with 11 atoms in the primitive cell, and didn't keep that symmetry."]}, "run_times": {"this_property": ["r²SCAN single point (22 atoms, 45 k-points, spin-polarised): 1.8 min on 4 vCPUs (Intel Xeon).", "NumPy and SciPy, dipolar sum over the spin density: 50 s on 4 vCPUs (Intel Xeon).", "r²SCAN single point with force-theorem magnetic anisotropy, continued from the converged state (22 atoms, 45 k-points, 360-point k-mesh for the non-self-consistent bands, spin-polarised): 9.7 min on 4 vCPUs (Intel Xeon).", "Together these used 49 vCPU-minutes."]}}